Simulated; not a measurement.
{"series": "recombinative desorption, as the cover of the other sites changes (reaction: Cl* + H* → HCl(g); crystal: Ge; face: (001)-2×1; strain: strained by −1.5% in its plane; at neighbouring atoms of two dimers in one row (Ge–Cl and Ge–H))", "what_changes": "the cover of the other sites", "about": "These values are gathered from the members' own records, and the series may have further members that aren't given here. A pair of members is compared in the methods that have both. The methods disagree on it if two put it in opposite orders, each by more than any stated margin, and it's otherwise too close to tell if one is within that margin. Signs are counted likewise. A percentage is null where the mean size is within the margin. Agreement between methods doesn't show that they're right.", "quantities": [{"quantity": "the largest rise on the whole way from the reactants to the products, any desorption included, in eV", "methods_and_checks": [{"for": ["H"], "about": "Plane-wave PAW DFT on slabs in the DFT code, with no zero-point terms. A learned potential proposed the structures, r²SCAN+rVV10 converged them, and any other method is a single point on those. This sort of step missed our check against measurements. Against 6 measured barriers to the desorption of H₂ from Si, Ge and diamond, and of HCl and HBr from Ge, with zero-point terms added and the lowest of our mechanisms for each, r²SCAN+rVV10 was off by 0.33 eV on average (15% of their mean size), and too high in 4. On the same structures the error was 0.34 eV (15%) in HSE06-D3(BJ), 0.43 eV (19%) in rev-vdW-DF2, 0.49 eV (21%) in RPBE. Of 8 differences over 0.3 eV between those cases, r²SCAN+rVV10 had the right sign in 8, and was off by 0.63 eV (39%) on average. Most of the references rest on desorption peaks with an assumed prefactor, and are uncertain by about 15%. The largest misses, on diamond, are each for one mechanism. RPBE has no dispersion term, so can put a state that dispersion binds, as it does a large adsorbed molecule, far too high. The methods' agreement is therefore also counted without it. A value “on a cluster” is a hybrid's on the slab, corrected to the named method on a cluster that is cut from it, and so isn't independent of that hybrid's."}, {"for": ["none"], "about": "Plane-wave PAW DFT on slabs in the DFT code, with no zero-point terms. A learned potential proposed the structures, r²SCAN+rVV10 converged them, and any other method is a single point on those. This sort of step missed our check against measurements. Against 6 measured barriers to the desorption of H₂ from Si, Ge and diamond, and of HCl and HBr from Ge, with zero-point terms added and the lowest of our mechanisms for each, r²SCAN+rVV10 was off by 0.33 eV on average (15% of their mean size), and too high in 4. On the same structures the error was 0.34 eV (15%) in HSE06-D3(BJ), 0.43 eV (19%) in rev-vdW-DF2, 0.49 eV (21%) in RPBE. Of 8 differences over 0.3 eV between those cases, r²SCAN+rVV10 had the right sign in 8, and was off by 0.63 eV (39%) on average. Most of the references rest on desorption peaks with an assumed prefactor, and are uncertain by about 15%. The largest misses, on diamond, are each for one mechanism. RPBE has no dispersion term, so can put a state that dispersion binds, as it does a large adsorbed molecule, far too high. The methods' agreement is therefore also counted without it."}], "members": [{"member": "H", "note": "No saddle was found.", "r²SCAN+rVV10": 2.36, "HSE06-D3(BJ)": 2.36, "rev-vdW-DF2": 1.91, "RPBE": 1.91, "ωB97M-V on a cluster": 2.45}, {"member": "none", "r²SCAN+rVV10": 1.75, "HSE06-D3(BJ)": 1.69, "rev-vdW-DF2": 1.42, "RPBE": 1.13}], "agreement": {"margin": 0.03, "all methods but RPBE and ωB97M-V on a cluster": {"on_each_member's_sign": {"agree": 2, "disagree": 0}, "on_each_pair's_order": {"agree": 1, "disagree": 0}}, "all methods": {"on_each_member's_sign": {"agree": 2, "disagree": 0}, "on_each_pair's_order": {"agree": 1, "disagree": 0}}, "HSE06-D3(BJ) against r²SCAN+rVV10": {"on_each_member's_sign": {"agree": 2, "disagree": 0}, "on_each_pair's_order": {"agree": 1, "disagree": 0}, "mean_difference": -0.03, "mean_absolute_difference_as_percent_of_the_mean_size": 1.5, "mean_absolute_difference_in_changes_between_members_as_percent_of_their_mean_size": 9.8}, "rev-vdW-DF2 against r²SCAN+rVV10": {"on_each_member's_sign": {"agree": 2, "disagree": 0}, "on_each_pair's_order": {"agree": 1, "disagree": 0}, "mean_difference": -0.39, "mean_absolute_difference_as_percent_of_the_mean_size": 19.0, "mean_absolute_difference_in_changes_between_members_as_percent_of_their_mean_size": 19.7}, "RPBE against r²SCAN+rVV10": {"on_each_member's_sign": {"agree": 2, "disagree": 0}, "on_each_pair's_order": {"agree": 1, "disagree": 0}, "mean_difference": -0.535, "mean_absolute_difference_as_percent_of_the_mean_size": 26.0, "mean_absolute_difference_in_changes_between_members_as_percent_of_their_mean_size": 27.9}}}, {"quantity": "the reaction energy, in eV", "methods_and_checks": [{"for": ["H"], "about": "Plane-wave PAW DFT on slabs in the DFT code, with no zero-point terms. A learned potential proposed the structures, r²SCAN+rVV10 converged them, and any other method is a single point on those. This sort of step missed our check against measurements. Against 6 measured barriers to the desorption of H₂ from Si, Ge and diamond, and of HCl and HBr from Ge, with zero-point terms added and the lowest of our mechanisms for each, r²SCAN+rVV10 was off by 0.33 eV on average (15% of their mean size), and too high in 4. On the same structures the error was 0.34 eV (15%) in HSE06-D3(BJ), 0.43 eV (19%) in rev-vdW-DF2, 0.49 eV (21%) in RPBE. Of 8 differences over 0.3 eV between those cases, r²SCAN+rVV10 had the right sign in 8, and was off by 0.63 eV (39%) on average. Most of the references rest on desorption peaks with an assumed prefactor, and are uncertain by about 15%. The largest misses, on diamond, are each for one mechanism. RPBE has no dispersion term, so can put a state that dispersion binds, as it does a large adsorbed molecule, far too high. The methods' agreement is therefore also counted without it. A value “on a cluster” is a hybrid's on the slab, corrected to the named method on a cluster that is cut from it, and so isn't independent of that hybrid's."}, {"for": ["none"], "about": "Plane-wave PAW DFT on slabs in the DFT code, with no zero-point terms. A learned potential proposed the structures, r²SCAN+rVV10 converged them, and any other method is a single point on those. This sort of step missed our check against measurements. Against 6 measured barriers to the desorption of H₂ from Si, Ge and diamond, and of HCl and HBr from Ge, with zero-point terms added and the lowest of our mechanisms for each, r²SCAN+rVV10 was off by 0.33 eV on average (15% of their mean size), and too high in 4. On the same structures the error was 0.34 eV (15%) in HSE06-D3(BJ), 0.43 eV (19%) in rev-vdW-DF2, 0.49 eV (21%) in RPBE. Of 8 differences over 0.3 eV between those cases, r²SCAN+rVV10 had the right sign in 8, and was off by 0.63 eV (39%) on average. Most of the references rest on desorption peaks with an assumed prefactor, and are uncertain by about 15%. The largest misses, on diamond, are each for one mechanism. RPBE has no dispersion term, so can put a state that dispersion binds, as it does a large adsorbed molecule, far too high. The methods' agreement is therefore also counted without it."}], "members": [{"member": "H", "r²SCAN+rVV10": 2.36, "HSE06-D3(BJ)": 2.36, "rev-vdW-DF2": 1.91, "RPBE": 1.64, "ωB97M-V on a cluster": 2.45}, {"member": "none", "r²SCAN+rVV10": 1.75, "HSE06-D3(BJ)": 1.69, "rev-vdW-DF2": 1.42, "RPBE": 1.08}], "agreement": {"margin": 0.03, "all methods but RPBE and ωB97M-V on a cluster": {"on_each_member's_sign": {"agree": 2, "disagree": 0}, "on_each_pair's_order": {"agree": 1, "disagree": 0}}, "all methods": {"on_each_member's_sign": {"agree": 2, "disagree": 0}, "on_each_pair's_order": {"agree": 1, "disagree": 0}}, "HSE06-D3(BJ) against r²SCAN+rVV10": {"on_each_member's_sign": {"agree": 2, "disagree": 0}, "on_each_pair's_order": {"agree": 1, "disagree": 0}, "mean_difference": -0.03, "mean_absolute_difference_as_percent_of_the_mean_size": 1.5, "mean_absolute_difference_in_changes_between_members_as_percent_of_their_mean_size": 9.8}, "rev-vdW-DF2 against r²SCAN+rVV10": {"on_each_member's_sign": {"agree": 2, "disagree": 0}, "on_each_pair's_order": {"agree": 1, "disagree": 0}, "mean_difference": -0.39, "mean_absolute_difference_as_percent_of_the_mean_size": 19.0, "mean_absolute_difference_in_changes_between_members_as_percent_of_their_mean_size": 19.7}, "RPBE against r²SCAN+rVV10": {"on_each_member's_sign": {"agree": 2, "disagree": 0}, "on_each_pair's_order": {"agree": 1, "disagree": 0}, "mean_difference": -0.695, "mean_absolute_difference_as_percent_of_the_mean_size": 33.8, "mean_absolute_difference_in_changes_between_members_as_percent_of_their_mean_size": 8.2}}}]}